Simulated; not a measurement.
{"formula": "LaNi4As2", "space_group": "R-3m", "property": "electric field gradients and quadrupole couplings", "method": {"name": "r²SCAN", "program": "our DFT code", "known_error": "In our tests on 74 crystals, 83 quadrupole couplings of various elements lay typically 10% from the measured ones, and within 25% four times in five, though small ones can be far off."}, "notes": ["The gradients are for atoms at rest. Vzz is the tensor's principal value of largest size. A coupling is the size of eQVzz/h, for the isotope's tabulated quadrupole moment Q (Stone, IAEA, INDC(NDS)-0833, 2021). A site's number counts its element's sites in the structure's order."], "caution": "Some of these results are doubtful; see the notes after them.", "structure": {"cell": {"a": 4.011, "c": 22.952}, "sites": [["La", "3a", 0, 0, 0], ["Ni", "6c", 0, 0, 0.1433], ["Ni", "6c", 0, 0, 0.4414], ["As", "6c", 0, 0, 0.2447]], "relaxed_in": "r²SCAN", "starting_structure": "a calculated one from the Alexandria database"}, "values": {"sites": {"La": {"Vzz_1e21_V_per_m2": -5.9, "asymmetry": 0.0, "isotope": "139La", "quadrupole_coupling_size_MHz": 29.4, "highest_NQR_line_MHz": 6.3}, "Ni1": {"Vzz_1e21_V_per_m2": 1.94, "asymmetry": 0.0, "isotope": "61Ni", "quadrupole_coupling_size_MHz": 7.59, "highest_NQR_line_MHz": 3.8}, "Ni2": {"Vzz_1e21_V_per_m2": -0.78, "asymmetry": 0.0, "isotope": "61Ni", "quadrupole_coupling_size_MHz": 3.05, "highest_NQR_line_MHz": 1.52}, "As": {"Vzz_1e21_V_per_m2": -5.55, "asymmetry": 0.0, "Vzz_axis": "along c (towards a neighbouring Ni)", "isotope": "75As", "quadrupole_coupling_size_MHz": 41.8, "highest_NQR_line_MHz": 20.9}}}, "ground_state": {"method": "r²SCAN", "program": "our DFT code", "energy_above_hull_meV_per_atom": 62, "magnetic_order": "none"}, "notes_on_the_results": {"notes": ["By Löwdin's projections, As's p orbital along the axis of Vzz holds 1.34 electrons, and the two across it 1.28 each on average. These counts move charge from anions to cations, so they compare only between sites with like neighbours, and to about 0.03 electron. In our tests an imbalance of under 0.2 electron followed the gradient poorly.", "The gradient at Ni1 and Ni2 is less sure than the known error says. In our repeats of gradients over 0.3 × 10²¹ V/m² that passed our other checks, our DFT code's and VASP's sizes differed by over a quarter at 17 of 48 sites of Ni and 12 of 44 of Ir, against 4% of all others.", "At La, Ni1 and Ni2, a coarser mesh of k-points may change the gradient by up to a quarter, or by 0.04 × 10²¹ V/m² where it is small."]}, "run_times": {"this_property": ["Our DFT code, r²SCAN single point with electric field gradients (7 atoms, 4,000 k-points): 21 s on 16 vCPUs (AMD EPYC).", "Our DFT code, r²SCAN single point with electric field gradients (7 atoms, 2,048 k-points): 43 s on 4 vCPUs (AMD EPYC).", "Our DFT code, r²SCAN single point (7 atoms, 864 k-points): 29 s on 4 vCPUs (AMD EPYC).", "Together these used 10 vCPU-minutes."]}}